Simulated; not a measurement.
{"formula": "TeO3", "space_group": "R-3c", "property": "core-level shift in X-ray photoemission", "of": {"line": "O 1s", "reference": "IrO₂, in space group 136"}, "method": {"name": "r²SCAN without spin–orbit coupling, with a core electron taken out of one atom in a supercell of 64 atoms, and the valence electrons relaxed (ΔSCF). Our own script subtracts the reference crystal's result", "program": "VASP 6.6.1, with our DFT code and pydefect 0.10.1 for a charged supercell's images", "known_error": "In our tests on 16 lines of oxides with a gap, 11 shifts were 0.4 to 1.5 eV above the measured ones, by 1.1 on average, and the others, which were Ti's and those of the narrow-gap Bi₂O₂Se, were up to 0.8 below them."}, "notes": ["The hole leaves the supercell charged. The screening part includes a correction of +0.51 eV for its periodic images, with the electrons' permittivity of 4.4 to 4.9 that our DFT code gives in r²SCAN.", "Counted from the valence band's top, as the known error's measurements of such crystals are too, a shift tells as much of that top as of the atom's charge. Counted from the Fermi level, as most spectra are, the line would lie higher by up to that top's real distance from the conduction band. The top is r²SCAN's, whose error differs between kinds of state, so a small shift between two crystals with unlike tops may be the functional's.", "A positive shift is a higher binding energy than the reference's. The initial-state part is from the level's depth in the ground state, and the screening part is positive where the hole is screened less well than in the reference. Satellites, vibrations and surfaces are left out.", "The level's depth is from the crystal's own cell, and the screening part from two runs of the supercell with the same settings, with the hole and without. There the hole's atom is a species of its own, and the others may have softer PAW files.", "The reference was calculated at its measured structure.", "The remaining notes are on the crystal's structure and ground state.", "The gap in r²SCAN is typically 20 to 30% too narrow, by our tests."], "values": {"binding_energy_from_the_valence_band_top_eV": 528.43, "binding_energy_shift_eV": -1.57, "initial_state_part_eV": -3.19, "screening_part_eV": 1.62, "counted_from": "the valence band's top", "reference_counted_from": "the Fermi level"}, "structure": {"cell": {"a": 4.945, "c": 13.079}, "sites": [["Te", "6b", 0, 0, 0], ["O", "18e", 0.3644, 0, 0.25]], "relaxed_in": "r²SCAN", "starting_structure": "a measured one from the Crystallography Open Database"}, "ground_state": {"method": "r²SCAN", "program": "our DFT code", "energy_above_hull_meV_per_atom": 0, "magnetic_order": "none"}, "run_times": {"this_property": ["Our DFT code, r²SCAN DFPT permittivity and Born charges with their ground state (8 atoms, 6×6×6 k-mesh, 6×6×6 k-mesh for the density and further k-points of its own for the field's response): 9 s on 16 vCPUs (AMD EPYC).", "pydefect, image-charge correction: 2 s on 4 vCPUs (AMD EPYC).", "Its runs, timed or not, include those on its reference."]}}